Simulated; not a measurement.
{"defect": "a vacancy of O", "passivant": "2 F", "place": "0.2 Å into the amorphous Al₂O₃ from interface 1, the upper (001) face of Si under Al₂O₃", "stack": "Al₂O₃ on Si(001)", "series": ["the passivants of one O vacancy (at O107, a vacancy of O) in a stack of Al₂O₃ on Si(001), by the passivant"], "model": "The clean cell has 255 atoms and is 10.9 × 10.9 Å in the plane. It repeats 17 Å of Si and 15 Å of amorphous Al₂O₃, with no vacuum. The cell is a periodic stack of 17 Å of Si(001), at its own r²SCAN lattice in the plane, and 15 Å of amorphous Al₂O₃, of about 3.2 g/cm³. The channel's two faces have 24 Si–O and 4 Si–H bonds, and 2 Si–Si between their own atoms. The film has just enough oxygen to close every shell. The learned potentials NEP89 and PET-MAD melted the film and cooled it over about 110 ps, with restraints that kept the faces' chosen bonds, the layers and a small dipole, and kept it from crystallising. It was chosen from several such quenches for a clean gap and a weak field in the channel, in r²SCAN. r²SCAN made and undid 12 defects in it, to let it settle, and relaxed its atoms and its period. A real interface has many local structures, and this is only one model. The disorder of so small a cell leaves a built-in field of about 0.7 V/nm in the film, in HSE06, which shifts its levels with depth.", "method": "Plane-wave PAW DFT in our DFT code, with waves that fade out about a cutoff of 510 eV and end at 561, the one k-point (¼, ¼, ¼) and 0.01 eV of Gaussian smearing. The meta-GGA r²SCAN and the screened hybrid HSE06 each relaxed all the atoms, at a fixed lattice. The learned potential PET-MAD, which knows no charge, relaxed 52 starts of the bare defect and 104 with the passivant, and proposed their forms. Rough neutral single points, and then the relaxed states' orbitals, suggested which charges could be stable with the Fermi level between about -1.6 and 2.7 eV on HSE06's scale below. No charge past ±4 was tried, nor past ±2 in a cell that differs from the clean one only by an O atom or an added H. r²SCAN relaxed the likeliest forms, and any that were built by rule, with the charge +2, +1, 0, −1 or −2 when bare and +2, +1, 0, −1 or −2 with the passivant. In each charge that the bare defect or the passivated one held, it also relaxed any new form among the lowest two that another learned potential found from those forms and 32 or more distortions. For the bare and the passivated defect that search had two rounds, whose starts and forms are counted together, repeats included. The second had more and other distortions, and handed up to twice as many forms to r²SCAN. HSE06 relaxed the lowest of them, and further starts. Each charge's lowest state was then solved again with a free spin and a search for lower electronic states. A charge counts only if it stays at the defect, and its periodic images are removed by this study's own solution of Komsa and Pasquarello's model for layered dielectrics. The single points are only of the charges that HSE06 holds. So small a cell can't show a shallow level. A layer's band edges are calculated apart, in the same functional on a k-mesh, and lined up by the potential at its inner atoms. They are the bulk material's, and lack a thin layer's confinement, though a monolayer's are those of the lone sheet. A crystal's have r²SCAN's shift from spin–orbit coupling, which nothing else has, and a glass's lie in the tails of its bands. No energy has vibrations or temperature.", "known_errors": "Against 10 measured activation energies of H₂'s reaction with dangling bonds and of the H's loss, with zero-point terms, HSE06 was 0.35 eV off on average (16% of their size). That missed our marks, but beat predicting no change between like cases. The others' mean misses were: HISS 0.36 eV (17%), r²SCAN 0.39 eV (18%). At the Si and Ge of a channel, its barriers counted from H₂ in the gas were on average 0.33 eV too low (21%), and its energies to free an H atom 0.48 eV too high (18%). Some of the measured barriers count from H₂ dissolved in the oxide, which could move that first error by 0.1 eV (6%) either way. Those are all in Si, SiGe, SiC or SiO₂, and no other material's, passivant's or step's energy was checked. r²SCAN's anharmonic X–H stretches were on average 2.6% from 12 measured ones, some of them on free surfaces. That failed our check, as it did no better between like cases than predicting no change. Against 10 measured levels of dangling bonds at Si and SiC under SiO₂, HSE06 was 0.58 eV off on average (28% of the gap). That failed our check, as it did no better between like cases than predicting no change. On Si its +1/0 levels were on average 0.31 eV too low (28%), and its 0/−1 levels 0.13 eV too high (12%). On SiC those of a C adatom over a second-layer C, which may not be the measured centre, were 2.01 eV too high (62%). Against 46 measured levels of main-group defects in bulk crystals, placed in the middle of such stacks' channels, HSE06 gave a value for 43, and was 0.13 eV off on average (7% of the gap). That missed our marks, but beat predicting no change between like cases. Against 24 measured levels of transition metals placed likewise, HSE06 was 0.18 eV off on average (13% of the gap). That passed our check. Against 9 measured levels in insulators, which are less surely assigned, HSE06 gave a value for 7, and was 0.54 eV off on average (8% of the insulator's calculated gap), mostly too low. That missed our marks, but beat predicting no change between like cases. Against 36 measured valence offsets at insulators, HSE06 was 0.73 eV off on average (36% of their size), mostly too low. That missed our marks, but beat predicting no change between like cases. HSE06's isotropic hyperfine couplings were a median of 22% from 9 measured ones. That missed our marks, but beat predicting no change between like cases. This stack's HSE06 barrier for holes from Si into amorphous Al₂O₃, as a mean over its interfaces, is 0.44 eV (14%) under the median of 4 laboratories' measurements, which span 0.8 eV. This stack's HSE06 barrier for electrons from the valence edge of Si into amorphous Al₂O₃, as a mean over its interfaces, is 0.74 eV (22%) under the median of 2 laboratories' measurements. A 4×4 k-mesh moved r²SCAN's formation energies of seven defects by up to 0.03 eV (about 1%) in a stack on Si that is 12 Å wide, and a Si vacancy's by 0.18 eV (about 5%) in one of 11 Å. The search for forms had one round unless the method says two, and it can miss a lower one, above all in a glass. After one round, a harder search put some charge over 0.1 eV lower in r²SCAN in 18 of 70 random defects, by 0.55 eV on average (19% of those formation energies) and up to 1.3. After two, a third round did so in 8 of 50 others, by 0.47 eV on average (23% of those formation energies) and up to 1.0. A state with fewer than two unpaired electrons had our DFT code's light search for lower electronic states, and its standard one lowered none of 180 such states. In 139 defects, VASP's r²SCAN levels on the same structures differed by 0.02 eV on average (0.8% of the first layer's HSE06 gap). In 73 cases drawn at random, a wider search from another seed found a passivated form over 0.1 eV lower in r²SCAN for 21, by up to 3.44 eV (74% of its binding energy). In 69 cases, VASP's r²SCAN binding energy on the same structures differed by 0.03 eV on average (0.5%).", "notes": ["The lone interstitial: In HSE06's charge −1 it brings the new bonds Al132–F256, Al145–O198, Al151–O198 and Al162–F256.", "Bare: No vacancy was annealed. An ionic glass can close up around an ionised one, so charge +2 may reach lower forms, which would raise its levels. In two bulk cells of amorphous IGZO, anneals gained 0.5 to 0.9 eV, though much of that may have been the glass's own ageing.", "Bare: Other charges were tried only in r²SCAN, which gave none that HSE06 took up. This cell can't show a shallow level.", "Bare: The defect may have further levels in its own layer's wider gap, since a charge whose orbital lies in the bands of Si can't be kept on it here.", "With the passivant: Other charges were tried only in r²SCAN, which gave none that HSE06 took up. This cell can't show a shallow level."], "conventions": "Edges, levels and orbitals count from each functional's own valence edge of Si, where that layer comes nearest to the bare defect, though a lone interstitial inside that layer counts from the edge at its own place. A built-in field makes that edge vary with depth, which moves any energy that changes the charge. A binding energy is what it takes to remove the passivant, and a reaction energy is negative where passivation gives energy off. An energy at an edge or at mid-gap has the Fermi level there in Si, and each defect in its lowest held charge. Atoms keep their numbers in the clean stack, added ones follow those, and z runs across the layers. Each near atom is at its periodic image nearest the defect, so a bond may cross the cell's edge. An IAO charge is an atom's charge in our DFT code's intrinsic atomic orbitals.", "band_edges_eV": {"HSE06": {"Si": {"valence": 0.0, "conduction": 1.13}, "amorphous Al₂O₃": {"valence": -2.2, "conduction": 3.24}}, "HISS": {"Si": {"valence": 0.0, "conduction": 1.41}, "amorphous Al₂O₃": {"valence": -2.63, "conduction": 3.87}}, "TASK": {"Si": {"valence": 0.0, "conduction": 1.0}, "amorphous Al₂O₃": {"valence": -1.86, "conduction": 4.25}}, "r²SCAN": {"Si": {"valence": 0.0, "conduction": 0.76}, "amorphous Al₂O₃": {"valence": -1.61, "conduction": 2.77}}, "G₀W₀ from HSE06, in the bulk crystal, on HSE06's scale, with no like correction to the defect's levels": {"known_error": "G₀W₀'s edges aren't shown to be better than the hybrids'. It has no vertex terms or vibrations, its gap of Si is 1.41 eV, or 26% over the 1.12 measured at room temperature, and a start from r²SCAN made seven crystals' gaps 6 to 15% narrower.", "Si": {"valence": -0.55, "conduction": 0.86}}}, "binding_energy_eV": {"against 2 free F atoms": {"with both in charge 0": {"HSE06": 9.38, "HISS": 9.69, "r²SCAN": 9.9}, "at the valence edge": {"HSE06": 9.38, "HISS": 9.69, "r²SCAN": 9.9}, "at mid-gap": {"HSE06": 9.38, "HISS": 9.69, "r²SCAN": 9.9}, "at the conduction edge": {"HSE06": 9.38, "HISS": 9.69, "r²SCAN": 9.9}}, "against 2 separate atoms of interstitial F, as found at one place 7.1 Å into the amorphous Al₂O₃": {"at the valence edge, where HSE06 gives that the charge −1": {"HSE06": 1.64, "r²SCAN": 1.06}, "at mid-gap, where HSE06 gives that the charge −1": {"r²SCAN": 0.3}}}, "reaction_energy_at_mid-gap_eV": {"exchanging atoms with F₂ molecules": {"HSE06": -7.83, "HISS": -8.39, "r²SCAN": -8.19}, "from 2 HF, giving off H₂": {"HSE06": -2.02, "HISS": -2.31, "r²SCAN": -2.56}}, "effect on the gap of Si": {"bare, it is neutral across the gap; with the passivant, it is neutral across the gap": ["HSE06", "HISS", "r²SCAN"]}, "lowest_held_charges_as_the_Fermi_level_rises_through_that_gap": {"bare": {"HSE06": ["0"], "HISS": ["0"], "TASK": ["0"], "r²SCAN": ["0"]}, "passivated": {"HSE06": ["0"], "HISS": ["0"], "r²SCAN": ["0"]}}, "charge_transition_levels_eV": {"bare": "No deep level was found.", "passivated": "No deep level was found."}, "agreement_of_the_functionals": {"spread_of_the_binding_energy_at_mid-gap": "0.52 eV, or 6% of HSE06's binding energy", "all_give_the_reaction_with_the_elements_one_sign": true, "all_give_one_effect_on_the_gap": true}, "bare_at_mid-gap_in_HSE06": [{"charge": "0", "net_spin_moment_mu_B": 0, "atoms": [{"atom": "Si101", "bonds_angstrom": {"O112": 1.683, "Si90": 2.368, "Si95": 2.393, "Si102": 2.455}, "bond_angles_degrees": [96.6, 105.9, 106.0, 107.5, 118.9, 120.1], "iao_charge": 0.53, "iao_charge_in_the_clean_stack": 1.0}, {"atom": "Si102", "bonds_angstrom": {"O113": 1.68, "Si93": 2.358, "Si94": 2.439, "Si101": 2.455}, "bond_angles_degrees": [97.3, 102.1, 105.0, 108.4, 117.6, 124.9], "iao_charge": 0.52, "iao_charge_in_the_clean_stack": 1.06}, {"atom": "Al202", "bonds_angstrom": {"O245": 1.764, "O183": 1.778, "O112": 1.841, "O113": 1.914, "O234": 1.974}, "iao_charge": 1.3, "iao_charge_in_the_clean_stack": 1.32}, {"atom": "Al132", "bonds_angstrom": {"O164": 1.833, "O236": 1.852, "O186": 1.874, "O198": 1.887, "O178": 1.938}, "iao_charge": 1.31, "iao_charge_in_the_clean_stack": 1.29}, {"atom": "O201", "bonds_angstrom": {"Al254": 1.757, "Al148": 1.86, "Al250": 2.277}, "bond_angles_degrees": [100.6, 117.9, 141.5], "iao_charge": -0.89, "iao_charge_in_the_clean_stack": -0.88}, {"atom": "Al168", "bonds_angstrom": {"O239": 1.727, "O236": 1.777, "O177": 1.784, "O237": 1.803}, "bond_angles_degrees": [100.7, 101.7, 106.6, 107.6, 108.0, 128.9], "iao_charge": 1.31, "iao_charge_in_the_clean_stack": 1.29}, {"atom": "O196", "bonds_angstrom": {"Al169": 1.778, "Al161": 1.904, "Al220": 1.928}, "bond_angles_degrees": [100.5, 112.3, 138.2], "iao_charge": -0.89, "iao_charge_in_the_clean_stack": -0.87}, {"atom": "Al175", "bonds_angstrom": {"O234": 1.799, "O171": 1.816, "O235": 1.817, "O225": 1.822, "O156": 2.27}, "iao_charge": 1.33, "iao_charge_in_the_clean_stack": 1.31}], "distances_across_the_defect_angstrom": {"Si101–Si102": 2.46, "Si101–Al202": 2.94, "Si102–Al202": 2.95}, "new_bonds_angstrom": {"Si101–Si102": 2.46, "O113–Al202": 1.91, "Al161–O233": 1.98, "O166–Al174": 2.22, "O183–Al199": 1.98}, "broken_bonds_angstrom": {"Al132–O201": 2.48, "Al168–O196": 2.7, "Al175–O251": 2.65}, "largest_move_of_a_host_atom_angstrom": {"within 5 Å": 0.9, "beyond": 0.38}, "included_correction_for_periodic_images_eV": 0.0}], "passivated_in_HSE06": [{"charge": "0", "net_spin_moment_mu_B": 0, "atoms": [{"atom": "F256", "bonds_angstrom": {"Si101": 1.66}, "iao_charge": -0.54}, {"atom": "F257", "bonds_angstrom": {"Si102": 1.617}, "iao_charge": -0.54}, {"atom": "Si101", "bonds_angstrom": {"O112": 1.656, "F256": 1.66, "Si90": 2.36, "Si95": 2.383}, "bond_angles_degrees": [89.9, 93.2, 95.4, 111.4, 123.0, 124.9], "iao_charge": 1.04, "iao_charge_in_the_clean_stack": 1.0}, {"atom": "Si102", "bonds_angstrom": {"F257": 1.617, "O113": 1.671, "Si93": 2.353, "Si94": 2.431}, "bond_angles_degrees": [99.9, 100.3, 103.2, 103.5, 117.9, 127.7], "iao_charge": 1.12, "iao_charge_in_the_clean_stack": 1.06}, {"atom": "Al202", "bonds_angstrom": {"O245": 1.772, "O183": 1.776, "O112": 1.873, "O113": 1.899, "O234": 2.021}, "iao_charge": 1.32, "iao_charge_in_the_clean_stack": 1.32}, {"atom": "Al132", "bonds_angstrom": {"O164": 1.835, "O236": 1.848, "O186": 1.888, "O198": 1.89, "O178": 1.939}, "iao_charge": 1.31, "iao_charge_in_the_clean_stack": 1.29}, {"atom": "O201", "bonds_angstrom": {"Al254": 1.757, "Al148": 1.866, "Al250": 2.286}, "bond_angles_degrees": [100.3, 118.4, 141.0], "iao_charge": -0.89, "iao_charge_in_the_clean_stack": -0.88}, {"atom": "Al168", "bonds_angstrom": {"O239": 1.727, "O236": 1.779, "O177": 1.788, "O237": 1.809}, "bond_angles_degrees": [100.7, 100.7, 106.5, 107.2, 107.3, 130.4], "iao_charge": 1.31, "iao_charge_in_the_clean_stack": 1.29}], "distances_across_the_defect_angstrom": {"Si101–Al202": 3.07, "Si102–Al202": 3.24, "Si101–Si102": 3.82}, "new_bonds_angstrom": {"Si101–F256": 1.66, "Si102–F257": 1.62, "O113–Al202": 1.9, "Al161–O233": 1.98, "O183–Al199": 1.98}, "broken_bonds_angstrom": {"Al132–O201": 2.45, "Al168–O196": 2.66, "Al175–O251": 2.63}, "largest_move_of_a_host_atom_angstrom": {"within 5 Å": 0.87, "beyond": 0.37}, "included_correction_for_periodic_images_eV": 0.0, "near_atoms_angstrom": {"Si102": [0.78, -0.16], "F256": [-0.92, -0.89, -0.62], "O113": [-0.09, 0.44, 1.37], "F257": [1.65, 1.86, 0.23], "Si94": [1.78, -0.7, -1.62], "Al202": [-0.5, -1.22, 2.19], "Si93": [-0.88, 1.95, -1.65], "Si101": [-2.11, -2.01, -0.31], "O112": [-2.05, -1.84, 1.34], "O245": [1.18, -1.76, 2.34], "O183": [-1.5, -0.28, 3.32], "Si86": [0.48, -2.21, -2.91], "Si85": [-2.26, 0.53, -2.96], "Si95": [-0.89, -3.64, -1.55], "Si90": [-3.69, -0.9, -1.66], "O144": [0.2, 3.22, 2.68], "O234": [-0.73, -2.88, 3.31], "O110": [3.86, 2.78, 1.11], "Al153": [4.37, 1.3, 2.16], "Si99": [3.76, 3.5, -0.36], "Si96": [1.91, 4.61, -1.43], "O239": [3.49, 2.32, 3.44], "O164": [2.86, -1.43, 4.96], "Al168": [2.82, 2.27, 5.03], "O177": [1.39, 3.35, 5.03], "O236": [2.44, 0.88, 6.08], "Al148": [2.96, -3.22, 5.42], "O186": [4.88, 0.74, 5.25], "Al132": [3.74, -0.42, 6.21], "O237": [4.01, 3.29, 5.94], "O201": [3.13, -2.59, 7.16], "O178": [5.34, -1.52, 6.13], "Al254": [1.49, -2.84, 7.75], "O198": [4.19, -0.26, 8.04], "Al250": [5.2, -1.95, 7.89]}}], "higher_forms_with_the_passivant": {"charge 0": {"HSE06": [{"eV_higher": 0.15, "net_spin_moment_mu_B": 0, "new_bonds_angstrom": {"Si101–F256": 1.73, "Si102–F257": 1.61, "O113–Al202": 1.94, "Al161–O233": 2.0, "O183–Al199": 2.11, "Al202–F256": 2.05}, "broken_bonds_angstrom": {"Al132–O201": 2.4, "Al168–O196": 2.56, "Al175–O251": 2.6}}], "r²SCAN": [{"eV_higher": 0.08, "net_spin_moment_mu_B": 0, "new_bonds_angstrom": {"Si101–F256": 1.76, "Si102–F257": 1.61, "O113–Al202": 1.95, "Al161–O233": 2.0, "O183–Al199": 2.14, "Al202–F256": 1.95}, "broken_bonds_angstrom": {"Al132–O201": 2.42, "Al168–O196": 2.55, "Al175–O251": 2.58}}, {"eV_higher": 0.14, "net_spin_moment_mu_B": 0, "new_bonds_angstrom": {"Si101–O111": 1.85, "Si102–F257": 1.62, "O113–Al202": 1.96, "Al137–O216": 2.04, "Al161–O233": 1.99, "O183–Al199": 2.0, "Al202–F256": 1.74}, "broken_bonds_angstrom": {"O112–Al202": 2.35, "Al132–O201": 2.51, "Al168–O196": 2.53, "Al175–O251": 2.55}}, {"net_spin_moment_mu_B": 0, "new_bonds_angstrom": {"Si101–F257": 1.64, "Si102–F256": 1.74, "Al202–F256": 2.0}}, {"eV_higher": 0.86, "net_spin_moment_mu_B": 0, "new_bonds_angstrom": {"Si101–F256": 1.85, "Si101–F257": 1.94, "Si102–F256": 1.81, "Al202–F257": 1.79}}, {"eV_higher": 1.12, "net_spin_moment_mu_B": 0, "new_bonds_angstrom": {"Si101–F257": 1.67, "Si102–F256": 1.82, "Al202–F256": 1.92}}]}}, "charges_tried_and_not_held_with_the_passivant": {"r²SCAN": {"+2": "a hole lay in the stack's own filled states, wholly or in part", "+1": "a hole lay in the stack's own filled states, wholly or in part", "−1": "an electron lay in the stack's own empty states, wholly or in part", "−2": "an electron lay in the stack's own empty states, wholly or in part"}}, "run_times": ["r²SCAN relaxation in our DFT code, 42 runs (254 to 256 atoms): 63 to 619 s each on 16 vCPUs (AMD EPYC, AMD EPYC 9755, Intel Xeon, Intel Xeon 6975P-C).", "search of the defect's forms with the learned potential PET-MAD, 6 runs (254 to 256 atoms): 295 to 883 s each on 16 vCPUs (AMD EPYC, Intel Xeon).", "r²SCAN single point with a search for lower states in our DFT code, 4 runs (254 to 256 atoms): 123 to 296 s each on 16 vCPUs (AMD EPYC, Intel Xeon).", "r²SCAN rough single points on the proposed forms in our DFT code, 16 runs (254 to 256 atoms): 35 to 277 s each on 16 vCPUs (AMD EPYC, AMD EPYC 9755, Intel Xeon, Intel Xeon Platinum 8488C).", "relaxations with a learned potential, and not DFT, 6 runs (254 to 256 atoms): 5 to 17 s each on one shared H100.", "HSE06 relaxation in our DFT code, 6 runs (254 to 256 atoms): 171 to 856 s each on 16 vCPUs (AMD EPYC, Intel Xeon).", "HSE06 single point with a search for lower states in our DFT code, 3 runs (255 to 256 atoms): 433 to 929 s each on 32 vCPUs (AMD EPYC).", "HSE06 single point with a search for lower states in our DFT code (254 atoms): 33 s on one H100.", "HISS single point with a search for lower states in our DFT code, 3 runs (254 to 256 atoms): 512 to 1,202 s each on 32 vCPUs (AMD EPYC, AMD EPYC 9755).", "TASK single point with a search for lower states in our DFT code, 2 runs (254 to 255 atoms): 87 to 275 s each on 16 vCPUs (AMD EPYC, AMD EPYC 9755)."]}